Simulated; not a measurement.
{"series": "Permittivity and gap: perovskite SrTiO₃ with 1 In for Ti and 1 M for Ti in 4 formula units, in the lowest arrangement found, stress-free", "what_changes": "M", "about": "These values are gathered from the members' own records, and the series may have further members that aren't given here. A pair of members is compared in the methods that have both. The methods disagree on it if two put it in opposite orders, each by more than any stated margin, and it's otherwise too close to tell if one is within that margin. Signs are counted likewise. A percentage is null where the mean size is within the margin. Agreement between methods doesn't show that they're right.", "quantities": [{"quantity": "1000 over the mean static permittivity", "methods_and_checks": ["DFT in VASP at 0 K, in small ordered cells, from structures that the learned potential PET-MAD proposed. Each functional has its own relaxations. A ferroelectric cell's permittivity is that of one frozen domain. So a dopant or strain that makes it more polar can lower it here, and yet raise it at room temperature, by bringing the Curie point nearer. No such permittivity has a check against measurements. Of the checks against measurements that bear on such cells, r²SCAN+rVV10 passed 2 and missed 3, as the members' records say. It missed the check of changes with doping and alloying. A doped cell is one arrangement in one shape of cell, either of which can decide the sign of a change. Undoped SrTiO₃ is slightly ferroelectric here in r²SCAN+rVV10 and PBEsol, but not in the LDA, so a change that undoes this can raise its permittivity. The real crystal isn't polar even when cold, because of its ions' quantum motion, which is left out here."], "members": [{"member": "Nb", "note": "As the cell repeats, its added In and Nb atoms form endless sheets of sites under 4 Å apart. By formal charges, its ions' shifts give a polarisation in µC/cm² of 10.4 in r²SCAN+rVV10, 13.3 in PBEsol and 6.3 in the LDA. Its own record lists a doubt.", "r²SCAN+rVV10": 10.7, "PBEsol": 13.3, "LDA": 6.8}, {"member": "Ta", "note": "As the cell repeats, its added In and Ta atoms form endless sheets of sites under 4 Å apart. By formal charges, its ions' shifts give a polarisation in µC/cm² of 10.1 in r²SCAN+rVV10, 12.6 in PBEsol and 6.7 in the LDA. Its own record lists a doubt.", "r²SCAN+rVV10": 14.8, "PBEsol": 15.7, "LDA": 9.2}], "agreement": {"margin": 0.3, "all methods": {"on_each_member's_sign": {"agree": 2, "disagree": 0}, "on_each_pair's_order": {"agree": 1, "disagree": 0}}, "PBEsol against r²SCAN+rVV10": {"on_each_member's_sign": {"agree": 2, "disagree": 0}, "on_each_pair's_order": {"agree": 1, "disagree": 0}, "mean_difference": 1.75, "mean_absolute_difference_as_percent_of_the_mean_size": 13.7, "mean_absolute_difference_in_changes_between_members_as_percent_of_their_mean_size": 41.5}, "LDA against r²SCAN+rVV10": {"on_each_member's_sign": {"agree": 2, "disagree": 0}, "on_each_pair's_order": {"agree": 1, "disagree": 0}, "mean_difference": -4.75, "mean_absolute_difference_as_percent_of_the_mean_size": 37.3, "mean_absolute_difference_in_changes_between_members_as_percent_of_their_mean_size": 41.5}}}, {"quantity": "the permittivity between fields of ±1 MV/cm along the most polarisable axis", "methods_and_checks": ["DFT in VASP at 0 K, in small ordered cells, from structures that the learned potential PET-MAD proposed. Each functional has its own relaxations. Of the checks against measurements that bear on such cells, r²SCAN+rVV10 passed none and missed 1, as the members' records say. A doped cell is one arrangement in one shape of cell, either of which can decide the sign of a change."], "members": [{"member": "Nb", "note": "As the cell repeats, its added In and Nb atoms form endless sheets of sites under 4 Å apart. The field switches it in r²SCAN+rVV10 and PBEsol. Its own record lists a doubt.", "r²SCAN+rVV10": 123.0, "PBEsol": 130.0, "LDA": 114.0}, {"member": "Ta", "note": "As the cell repeats, its added In and Ta atoms form endless sheets of sites under 4 Å apart. Its own record lists a doubt.", "r²SCAN+rVV10": 70.6, "PBEsol": 76.4, "LDA": 77.1}], "agreement": {"margin": 3.4, "all methods": {"on_each_member's_sign": {"agree": 2, "disagree": 0}, "on_each_pair's_order": {"agree": 1, "disagree": 0}}, "PBEsol against r²SCAN+rVV10": {"on_each_member's_sign": {"agree": 2, "disagree": 0}, "on_each_pair's_order": {"agree": 1, "disagree": 0}, "mean_difference": 6.4, "mean_absolute_difference_as_percent_of_the_mean_size": 6.6, "mean_absolute_difference_in_changes_between_members_as_percent_of_their_mean_size": 2.3}, "LDA against r²SCAN+rVV10": {"on_each_member's_sign": {"agree": 2, "disagree": 0}, "on_each_pair's_order": {"agree": 1, "disagree": 0}, "mean_difference": -1.25, "mean_absolute_difference_as_percent_of_the_mean_size": 8.0, "mean_absolute_difference_in_changes_between_members_as_percent_of_their_mean_size": 29.6}}}, {"quantity": "the gap, in eV", "methods_and_checks": ["DFT in VASP at 0 K, in small ordered cells, from structures that the learned potential PET-MAD proposed. Each functional has its own relaxations, but for the hybrids and any G₀W₀, which are on the r²SCAN+rVV10 structures. Of the checks against measurements that bear on such cells, HSE06 passed 1 and missed none, as the members' records say. A doped cell is one arrangement in one shape of cell, either of which can decide the sign of a change."], "members": [{"member": "Nb", "note": "As the cell repeats, its added In and Nb atoms form endless sheets of sites under 4 Å apart. Its own record lists a doubt.", "r²SCAN+rVV10": 2.77, "PBEsol": 2.48, "LDA": 2.21, "HSE06": 3.91, "dielectric-dependent hybrid": 4.1}, {"member": "Ta", "note": "As the cell repeats, its added In and Ta atoms form endless sheets of sites under 4 Å apart. Its own record lists a doubt.", "r²SCAN+rVV10": 2.79, "PBEsol": 2.51, "LDA": 2.21, "HSE06": 3.93, "dielectric-dependent hybrid": 4.17}], "agreement": {"margin": 0.02, "all methods": {"on_each_member's_sign": {"agree": 2, "disagree": 0}, "on_each_pair's_order": {"agree": 0, "disagree": 0, "too_close_to_tell": 1}}, "PBEsol against r²SCAN+rVV10": {"on_each_member's_sign": {"agree": 2, "disagree": 0}, "on_each_pair's_order": {"agree": 0, "disagree": 0, "too_close_to_tell": 1}, "mean_difference": -0.285, "mean_absolute_difference_as_percent_of_the_mean_size": 10.3, "mean_absolute_difference_in_changes_between_members_as_percent_of_their_mean_size": 50.0}, "LDA against r²SCAN+rVV10": {"on_each_member's_sign": {"agree": 2, "disagree": 0}, "on_each_pair's_order": {"agree": 0, "disagree": 0, "too_close_to_tell": 1}, "mean_difference": -0.57, "mean_absolute_difference_as_percent_of_the_mean_size": 20.5, "mean_absolute_difference_in_changes_between_members_as_percent_of_their_mean_size": 100.0}, "HSE06 against r²SCAN+rVV10": {"on_each_member's_sign": {"agree": 2, "disagree": 0}, "on_each_pair's_order": {"agree": 0, "disagree": 0, "too_close_to_tell": 1}, "mean_difference": 1.14, "mean_absolute_difference_as_percent_of_the_mean_size": 41.0, "mean_absolute_difference_in_changes_between_members_as_percent_of_their_mean_size": 0.0}, "dielectric-dependent hybrid against r²SCAN+rVV10": {"on_each_member's_sign": {"agree": 2, "disagree": 0}, "on_each_pair's_order": {"agree": 0, "disagree": 0, "too_close_to_tell": 1}, "mean_difference": 1.35, "mean_absolute_difference_as_percent_of_the_mean_size": 48.7, "mean_absolute_difference_in_changes_between_members_as_percent_of_their_mean_size": 250.0}}}]}